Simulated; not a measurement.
{"formula": "CuCdGaS3", "space_group": "Cm", "property": "point defect", "of": {"defect": "Si on Ga's site"}, "method": {"name": "HSE06 supercell at one k-point, with the atoms held where r²SCAN left them after a search in PBEsol, and corrected for its size", "program": "VASP 6.6.1, with our DFT code for the band gap and the permittivities, and pydefect 0.10.1 for the correction", "known_error": "Twenty donors' levels were 0.13 eV from measured ones on average, but the eight deeper than 0.1 eV were 0.3 off and the worst 1.2."}, "notes": ["Charges from +1 to −1 were calculated, in a supercell of 48 atoms whose images lie 9.5 Å apart. There, at one mean-value k-point, away from Γ, VASP relaxed twelve defect structures with PBEsol, and then, with r²SCAN, the best at each charge that the defect held. A relaxation stops, often at its first step in the second functional, once it is predicted to gain under 4 meV more in the first or 8 meV in the second, and that gain is counted. One that runs out of steps may have up to 50 meV left. The size correction (after Kumagai and Oba) uses a static permittivity of 9.8 to 11.1 by axis.", "Only the nearest neighbours are listed, so longer bonds may be left out.", "A shallow level's depth isn't the hybrid's own, since the model takes its mass and permittivity from the study in r²SCAN.", "The remaining notes are on the crystal's structure and ground state.", "r²SCAN puts Cu's and Ag's filled d levels too high, so such a compound's gap is typically 0.6 to 1.1 eV too narrow, and can close."], "values": {"host_band_gap_eV": 1.42, "stable_charges": [1, 0], "transition_levels": [{"charges": "+1/0", "above_valence_band_eV": 1.39, "below_conduction_band_eV": 0.02, "kind": "shallow donor"}]}, "structure": {"cell": {"a": 12.859, "b": 3.847, "c": 5.548, "beta": 115.39}, "sites": [["Cu", "2a", 0, 0, 0], ["Cd", "2a", 0.3315, 0, 0.3166], ["Ga", "2a", 0.6579, 0, 0.6318], ["S", "2a", 0.1497, 0, 0.87], ["S", "2a", 0.5075, 0, 0.2279], ["S", "2a", 0.8307, 0, 0.6121]], "relaxed_in": "r²SCAN", "starting_structure": "a calculated one, made by putting other elements into a structure from the Materials Project or the Crystallography Open Database and relaxing it with the learned potential PET-OMat"}, "ground_state": {"method": "r²SCAN", "program": "our DFT code", "energy_above_hull_meV_per_atom": 28, "magnetic_order": "none"}, "notes_on_the_results": {"notes": ["VASP then ran HSE06 on two of the defect's structures and on the perfect cell, with the atoms held. Those are the states that were stable in r²SCAN or might become so, and the hybrid hasn't tested any other charge. The valence-band top is the perfect cell's highest level, moved by r²SCAN's step from its k-point to the true top, and the gap of 1.4 eV is HSE06's by our DFT code.", "As the Fermi level rises through the gap, the defect's charge goes from +1 to 0. (+1/0) is shallow: no deeper state of its electron was found, and a hydrogen-like model with a calculated band mass of 0.16 free-electron masses binds it by roughly 0.021 eV. No negative state was found to be stable in the gap.", "Counting from the valence-band top, the study from r²SCAN's energies, in the same gap, has (+1/0) shallow, about 0.021 eV from the conduction-band bottom by a hydrogen-like model.", "At a charge of +1, it has 4 S at 2.12 to 2.22 Å, where Ga had 4 S at 2.25 to 2.36 Å."]}, "run_times": {"this_property": ["Our DFT code, r²SCAN single point (6 atoms, 64 k-points): 9 s on 4 vCPUs (AMD EPYC).", "Our DFT code, HSE06 single point with band energies (6 atoms, 135 k-points, bands at 1 k-point): 70 s on 16 vCPUs (AMD EPYC).", "Our DFT code, r²SCAN single point with band energies (6 atoms, 144 k-points, bands at 4 k-points): 10 s on 4 vCPUs (AMD EPYC).", "Our DFT code, r²SCAN DFPT Γ-point phonons, permittivity and Born charges with their ground state (6 atoms, 320 k-points, further k-points of its own for the field's response): 63 s on 16 vCPUs (AMD EPYC).", "pydefect, finite-size charge corrections, 18 runs: 2 to 4 s each on 4 vCPUs, summing to 44 s.", "Its runs, timed or not, include those on the perfect crystal, and the semilocal search for the defect's structures."]}}